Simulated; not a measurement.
{"formula": "Mn3Rh12Ir", "space_group": "P4/mmm", "property": "orbital make-up of the electronic states", "method": {"name": "r²SCAN, with Löwdin's projections of the states", "program": "our DFT code", "known_error": "In our tests on 61 crystals, our DFT code and VASP agreed within 0.05 eV on a centre and 1 point on a share nine times in ten, but another choice of orbitals often changes a share by 10 to 60% of itself, and typically moves a centre by 0.1 eV, or by 0.3 for an early metal's d and 0.7 for a metal's p."}, "notes": ["Our DFT code projects the states on free atoms' orbitals, made orthogonal by Löwdin's method, and our own script averages over energy, so counts and shares are approximate.", "A shell's centre is the mean energy of the middle 80% of its filled states, over all its element's atoms, and its marks are the means around their 10% and 90% points. Its count includes its share of the bonds, so a formally empty shell has one too.", "Energies are from the Fermi level, and states are counted down to −12 eV. A shell may have gaps between its marks, so its centre is a mean and needn't be a level. Weight in a distant band can pull a mark far out, and the centre too.", "Densities of states are of both spins, and are converged to about 5%, except beside narrow peaks and in dips. Those at the Fermi level are averaged over about 0.1 eV, so beside a steep edge they take in its tail.", "The rest of the states lies in shells that aren't named, such as most elements' outer s, or in no orbital, as between the atoms. Most metals' empty p shells aren't projected on, so their neighbours' counts and shares take in part of that weight.", "These states are calculated without spin–orbit coupling, which would split Ir 5d.", "The remaining notes are on the crystal's structure and ground state.", "r²SCAN can give a metal moments that are too large, or that the real one lacks, and can choose the wrong order."], "structure": {"cell": {"a": 3.796, "c": 15.269}, "sites": [["Mn", "1a", 0, 0, 0], ["Mn", "2g", 0, 0, 0.249], ["Rh", "1c", 0.5, 0.5, 0], ["Rh", "1d", 0.5, 0.5, 0.5], ["Rh", "2h", 0.5, 0.5, 0.2496], ["Rh", "4i", 0, 0.5, 0.1247], ["Rh", "4i", 0, 0.5, 0.3762], ["Ir", "1b", 0, 0, 0.5]], "relaxed_in": "r²SCAN", "starting_structure": "a calculated one from the Alexandria database"}, "values": {"filled_shells": {"Mn 3d": {"electrons_per_atom": 5.5, "centre_eV": -2.8, "lower_mark_eV": -4.9, "upper_mark_eV": -0.8}, "Rh 4d": {"electrons_per_atom": 8.2, "centre_eV": -2.91, "lower_mark_eV": -5.3, "upper_mark_eV": -0.7}, "Ir 5d": {"electrons_per_atom": 7.8, "centre_eV": -3.75, "lower_mark_eV": -6.0, "upper_mark_eV": -0.8}}, "states_at_the_fermi_level_per_eV_per_atom": 1.01, "mean_states_per_eV_per_atom_in_ranges_from_the_fermi_level": {"−1.5 to 0 eV": 1.37, "−0.3 to 0 eV": 1.1, "0 to 0.3 eV": 0.94, "0 to 1.5 eV": 0.84}, "shares_at_the_fermi_level_percent": {"Rh 4d": 76, "Mn 3d": 9, "Ir 5d": 7, "the rest": 8}, "states_at_the_fermi_level_per_eV_per_atom_of_its_element": {"Mn 3d": 0.5, "Rh 4d": 1.03, "Ir 5d": 1.07}}, "ground_state": {"method": "r²SCAN", "program": "our DFT code", "energy_above_hull_meV_per_atom": 14, "magnetic_order": "antiferromagnetic"}, "notes_on_the_results": {"notes": ["Within 1.5 eV of the Fermi level the density of states, per eV and atom and averaged over about 0.1 eV, is highest (1.69) at −1.30 eV. Within 1.5 eV of the Fermi level it is lowest (0.37) at the upper end of that range."]}, "run_times": {"this_property": ["Our DFT code, r²SCAN single point with density of states (32 atoms, 243 k-points, 867-point k-mesh for the density of states, spin-polarised): 7.7 min on 16 vCPUs (Intel Xeon)."]}}